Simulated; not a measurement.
{"formula": "BaSrGdNbO6", "space_group": "P-1", "property": "Bader charges", "method": {"name": "r²SCAN, with Bader's analysis of the density", "program": "our DFT code", "known_error": "In our tests on over 100 crystals, our DFT code's and VASP's mean charges of an element differed by 0.01 e in the median, and by about 0.3 e at most, in perchlorates, where our DFT code's match a calculation with all the electrons."}, "notes": ["A Bader charge is not an oxidation state: in a salt it's usually smaller, and in an alloy it also counts how the atoms share the space.", "Our own script averages the atoms' charges, and gives any maximum of the density on a bond between two like atoms of a non-metal or metalloid to those atoms.", "The remaining notes are on the crystal's structure and ground state.", "In a wide-gap oxide of Ti, V, Nb, Ta, Mo or W, the gap in r²SCAN is typically 0 to 15% below the measured edge of absorption, by our tests.", "r²SCAN can choose the wrong magnetic order, or give one to a crystal that really has none."], "caution": "The crystal's structure or ground state is in some doubt; see the notes after the results.", "values": {"mean_charges_e": {"Ba": 1.57, "Sr": 1.63, "Gd": 2.12, "Nb": 2.87, "O": -1.36}, "mean_basin_volumes_Å3": {"Ba": 22.4, "Sr": 17.4, "Gd": 14.0, "Nb": 8.9, "O": 14.4}}, "structure": {"cell": {"a": 5.949, "b": 5.956, "c": 8.407, "alpha": 89.69, "beta": 89.77, "gamma": 89.71}, "sites": [["Ba", "2i", 0.0047, 0.516, 0.2502], ["Sr", "2i", 0.4972, 0.0245, 0.2492], ["Gd", "1a", 0, 0, 0], ["Gd", "1h", 0.5, 0.5, 0.5], ["Nb", "1b", 0, 0, 0.5], ["Nb", "1e", 0.5, 0.5, 0], ["O", "2i", 0.0729, 0.9865, 0.7327], ["O", "2i", 0.2066, 0.2605, 0.4759], ["O", "2i", 0.2366, 0.2965, 0.0197], ["O", "2i", 0.2619, 0.7967, 0.454], ["O", "2i", 0.3033, 0.7685, 0.0444], ["O", "2i", 0.4454, 0.5409, 0.7671]], "relaxed_in": "r²SCAN", "starting_structure": "a calculated one from the Alexandria database"}, "ground_state": {"method": "r²SCAN", "program": "our DFT code", "energy_above_hull_meV_per_atom": 13, "magnetic_order": "ferromagnetic", "kind_of_order_is_decided_in_this_method": false}, "notes_on_the_results": {"notes": ["The remaining notes are on the crystal's structure and ground state.", "The magnetic order is undecided, since the lowest states are too close to rank with confidence.", "The gap depends on the order: in r²SCAN and on the same k-points, another state, with opposed spins and no net moment, has a gap that is 0.09 eV wider."]}, "run_times": {"this_property": ["Our DFT code, r²SCAN single point with Bader charges (20 atoms, 140 k-points, spin-polarised): 77 s on 16 vCPUs (Intel Xeon)."]}}